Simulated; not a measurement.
{"formula": "TiGeSe", "space_group": "P4/nmm", "property": "orbital make-up of the electronic states", "method": {"name": "r²SCAN, with Löwdin's projections of the states", "program": "our DFT code", "known_error": "In our tests on 61 crystals, our DFT code and VASP agreed within 0.05 eV on a centre and 1 point on a share nine times in ten, but another choice of orbitals often changes a share by 10 to 60% of itself, and typically moves a centre by 0.1 eV, or by 0.3 for an early metal's d and 0.7 for a metal's p."}, "notes": ["Our DFT code projects the states on free atoms' orbitals, made orthogonal by Löwdin's method, and our own script averages over energy, so counts and shares are approximate.", "A shell's centre is the mean energy of the middle 80% of its filled states, over all its element's atoms, and its marks are the means around their 10% and 90% points. Its count includes its share of the bonds, so a formally empty shell has one too.", "Energies are from the Fermi level, and states are counted down to −17 eV. A shell may have gaps between its marks, so its centre is a mean and needn't be a level. Weight in a distant band can pull a mark far out, and the centre too.", "Densities of states are of both spins, and are converged to about 5%, except beside narrow peaks and in dips. Those at the Fermi level are averaged over about 0.1 eV, so beside a steep edge they take in its tail.", "The rest of the states lies in shells that aren't named, such as most elements' outer s, or in no orbital, as between the atoms. Most metals' empty p shells aren't projected on, so their neighbours' counts and shares take in part of that weight.", "These states are calculated without spin–orbit coupling, which would split Se 4p."], "structure": {"origin_choice": 2, "cell": {"a": 3.598, "c": 7.914}, "sites": [["Ti", "2c", 0.25, 0.25, 0.2623], ["Ge", "2a", 0.75, 0.25, 0], ["Se", "2c", 0.25, 0.25, 0.6221]], "relaxed_in": "r²SCAN", "starting_structure": "a calculated one from the Alexandria database"}, "values": {"filled_shells": {"Ti 3d": {"electrons_per_atom": 2.9, "centre_eV": -2.58, "lower_mark_eV": -6.7, "upper_mark_eV": -0.7}, "Ge 4s": {"electrons_per_atom": 1.3, "centre_eV": -9.22, "lower_mark_eV": -12.6, "upper_mark_eV": -3.9}, "Ge 4p": {"electrons_per_atom": 2.8, "centre_eV": null, "lower_mark_eV": null, "upper_mark_eV": -1.4}, "Se 4p": {"electrons_per_atom": 4.5, "centre_eV": -4.15, "lower_mark_eV": -6.3, "upper_mark_eV": -1.9}}, "states_at_the_fermi_level_per_eV_per_atom": 0.24, "mean_states_per_eV_per_atom_in_ranges_from_the_fermi_level": {"−1.5 to 0 eV": 0.32, "−0.3 to 0 eV": 0.2, "0 to 0.3 eV": 0.34, "0 to 1.5 eV": 0.93}, "shares_at_the_fermi_level_percent": {"Ti 3d": 81, "Ge 4p": 8, "Se 4p": 6, "Ge 4s": 1, "the rest": 3}, "states_at_the_fermi_level_per_eV_per_atom_of_its_element": {"Ti 3d": 0.57, "Ge 4s": 0.011, "Ge 4p": 0.059, "Se 4p": 0.041}}, "ground_state": {"method": "r²SCAN", "program": "our DFT code", "energy_above_hull_meV_per_atom": 51, "magnetic_order": "none"}, "notes_on_the_results": {"notes": ["Part of Ge 4p lies far down, among the s bands, which pull its lower mark down to −10.1 eV, and can pull its centre too, which comes out at −4.23 eV, so neither is given as a value.", "Within 1.5 eV of the Fermi level the density of states, per eV and atom and averaged over about 0.1 eV, is highest (1.85) at +1.35 eV. Within 1.5 eV of the Fermi level it is lowest (0.15) at −0.05 eV."]}, "run_times": {"this_property": ["Our DFT code, r²SCAN single point with density of states (6 atoms, 500 k-points, 2,916-point k-mesh for the density of states): 30 s on 4 vCPUs (AMD EPYC)."]}}